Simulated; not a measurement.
{"formula": "Mo2SeS3", "space_group": "P3m1", "property": "point defect", "of": {"defect": "S vacancy", "site": ["S", "1b", "1/3", "2/3", 0.8773]}, "method": {"name": "HSE06 supercell at one k-point, with the atoms held where r²SCAN+rVV10 left them after a search in PBEsol, and corrected for its size", "program": "VASP 6.6.1, with our DFT code for the band gap and the permittivities, and pydefect 0.10.1 for the correction", "known_error": "Seven anion vacancies' levels were 0.5 eV from measured ones on average."}, "caution": "Some of these results are doubtful; see the notes after them.", "structure": {"cell": {"a": 3.205, "c": 12.595}, "sites": [["Mo", "1a", 0, 0, 0], ["Mo", "1b", "1/3", "2/3", 0.4899], ["Se", "1a", 0, 0, 0.6252], ["S", "1a", 0, 0, 0.3682], ["S", "1b", "1/3", "2/3", 0.1228], ["S", "1b", "1/3", "2/3", 0.8773]], "relaxed_in": "r²SCAN+rVV10", "starting_structure": "a calculated one from the Materials Project"}, "values": {"host_band_gap_eV": 1.17, "stable_charges": [0, -1], "transition_levels": [{"charges": "0/-1", "above_valence_band_eV": 0.75, "below_conduction_band_eV": 0.42}]}, "ground_state": {"method": "r²SCAN+rVV10", "program": "our DFT code", "energy_above_hull_meV_per_atom": 7, "magnetic_order": "none"}, "notes_on_the_results": {"notes": ["Charges from +2 to −2 were calculated, in a supercell of 54 atoms whose images lie 9.6 Å apart. There, at one mean-value k-point, away from Γ, VASP relaxed eleven defect structures with PBEsol, and then, with r²SCAN+rVV10, the best at each charge that the defect held. A relaxation stops, often at its first step in the second functional, once it is predicted to gain under 4 meV more in the first or 8 meV in the second, and that gain is counted. One that runs out of steps may have up to 50 meV left. The size correction (after Kumagai and Oba) uses a static permittivity of 6.1 to 15.4 by axis. Of three sites it is on the one that is lowest at a charge of +2, by 0.24 and 0.26 eV in PBEsol. Its other charges were started only there, and on another site its levels may differ.", "VASP then ran HSE06 on three of the defect's structures and on the perfect cell, with the atoms held. Those are the states that were stable in r²SCAN or might become so, and the hybrid hasn't tested any other charge. The valence-band top is the perfect cell's highest level, moved by r²SCAN's step from its k-point to the true top, and the gap of 1.2 eV is HSE06's by our DFT code.", "As the Fermi level rises through the gap, the defect's charge goes from 0 to −1. (0/−1) lies 0.75 eV above the valence-band top and 0.42 eV below the conduction-band bottom. No positive state was found to be stable in the gap.", "Counting from the valence-band top, the study from r²SCAN+rVV10's energies, in the same gap, has (0/−1) at 0.82 eV.", "At a charge of 0, its 3 nearest Mo (at first 2.41 Å away) move by under 0.05 Å on average. At a charge of −1, with one unpaired electron and 88% of the atoms' spin on three Mo, its 3 nearest Mo (at first 2.41 Å away) move by under 0.05 Å on average.", "The remaining notes are on the crystal's structure and ground state.", "An estimate puts this formula's other structure higher. It rests on a stored DFT result in our DFT code's r²SCAN, shifted by a fit to the scale of our DFT code's r²SCAN+rVV10. Only the shift depends on a structure that a learned potential relaxed.", "At its size, the gap in r²SCAN+rVV10 is typically 20 to 40% too narrow, by our tests, and can be under half the real one."]}, "run_times": {"this_property": ["Our DFT code, r²SCAN single point, 2 runs (6 atoms): 5 s (98 k-points) and 9 s (432 k-points) on 4 vCPUs (Intel Xeon).", "Our DFT code, r²SCAN single point with band energies, 3 runs (6 atoms, 225 k-points): from 6 s (bands at 4 k-points) to 17 s (bands at 179 k-points) on 4 vCPUs, summing to 31 s.", "Our DFT code, HSE06 single point with band energies (6 atoms, 225 k-points, bands at 2 k-points): 55 s on 16 vCPUs (AMD EPYC).", "Our DFT code, HSE06 single point (6 atoms, 225 k-points): 40 s on 16 vCPUs (AMD EPYC).", "Our DFT code, r²SCAN DFPT Γ-point phonons, permittivity and Born charges with their ground state (6 atoms, 225 k-points, 225-point k-mesh for the density and further k-points of its own for the field's response): 19 s on 16 vCPUs (AMD EPYC).", "pydefect, finite-size charge corrections, 13 runs: 2 to 3 s each on 4 vCPUs (AMD EPYC), summing to 35 s.", "Its runs, timed or not, include those on the perfect crystal, and the semilocal search for the defect's structures."]}}